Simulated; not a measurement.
{"formula": "MoN", "space_group": "P6_3/mmc", "property": "barrier to an atom's migration", "of": {"atom": "N", "mechanism": "vacancy", "path": "the easiest that leads in all three directions"}, "method": {"name": "r²SCAN in a supercell, on paths from nudged elastic bands in the learned potential PET-MAD", "program": "The DFT code, with UPET 0.3.1 and ASE 3.30 for the paths"}, "notes": ["The barrier is the least energy, above the lowest form of one isolated vacancy, at which the hops that were found join into one network in three directions. The energy to make the vacancy, its binding to other defects, and zero-point motion are left out.", "The supercell has 72 atoms and repeats every 8.5 Å, with the crystal's lattice held. The vacancy is neutral, since the crystal is a metal.", "The potential's own values come from structures that the learned potential PET-MAD relaxed and DFT didn't. The potential was trained on r²SCAN.", "The search follows a limited number of forms and hops, and can miss a lower path.", "Fixed settings of the search for hops, unless a run says otherwise: BFGS relaxes the defect's forms to 0.015 eV/Å or for 150 steps, whichever comes first. A band starts with 5 to 9 images between its ends, and has springs of 1 eV/Å² and the improved tangent. FIRE moves it to 0.3 eV/Å or for 25 steps, and then, with its top image climbing and looser limits for the others, to 0.04 eV/Å or for 80 steps. A band that passes a resting place is split there. A top image that hasn't settled is then moved on its own, by BFGS. A hop is given up if its ends relax to other places, if over 0.12 eV/Å is left on its top image, or if an atom jumps over 2.2 Å between images. In a larger cell BFGS relaxes each form and saddle to 0.01 eV/Å or for 110 steps, with a saddle kept from moving along its band. Any band still running 120 minutes into the search is stopped, and so is any relaxation at 180 minutes.", "Fixed settings of DFT's correction of a hop: it takes up to 10 quasi-Newton steps, which start from the potential's force constants and move no atom over 0.2 Å. They end once the next is predicted to change the energy by under 0.02 eV, or 0.06 after the last that is allowed, and that change is added. A saddle whose first forces reach 0.15 eV/Å (rms) is also tested by a step off it, if any step is left.", "The remaining notes are on the crystal's structure and ground state.", "A measured crystal that otherwise matches it is reported with a distortion to a lower symmetry, which the calculated one lacks."], "caution": "Some of these results are doubtful; see the notes after them.", "values": {"barrier_in_all_three_directions_eV": 4.04, "hops_calculated_in_DFT": [{"between": "two N sites", "length_Å": 3.28, "saddle_above_the_lowest_form_eV": 4.04}], "neighbours_of_the_moving_atom": {"at_the_limiting_saddle": "3 Mo at 1.82 to 2.00 Å and 2 N at 2.34 Å", "nearest_other_atom_there": "Mo at 2.86 Å", "nearest_Mo_there_had_they_not_moved": "1.54 to 2.05 Å", "nearest_Mo_when_it_is_on_its_lattice_site": "6 at 2.17 Å"}, "by_the_learned_potential_alone": {"barrier_in_all_three_directions_without_size_correction_eV": 4.27, "energies_along_the_limiting_hop_without_size_correction_eV": [0.01, 0.84, 2.86, 3.79, 4.27, 3.54, 1.98, 0.63, 0.0], "limiting_hop_bows_by_Å": 0.5}}, "structure": {"cell": {"a": 2.847, "c": 5.673}, "sites": [["Mo", "2a", 0, 0, 0], ["N", "2c", "1/3", "2/3", 0.25]], "relaxed_in": "r²SCAN", "starting_structure": "a calculated one from the Materials Project"}, "ground_state": {"method": "r²SCAN", "program": "dft", "energy_above_hull_meV_per_atom": 60, "magnetic_order": "none"}, "notes_on_the_results": {"notes": ["The barrier isn't corrected for the strain between the defect and its periodic copies, which is often worth 0.1 eV. The potential's correction, from a cell of 216 atoms (14.2 Å), wasn't applied, since not every form and saddle could be followed into that cell.", "On the potential's vacancy and saddle, r²SCAN found forces of 0.18 eV/Å (rms). Relaxing them in r²SCAN moved atoms by up to 0.08 Å. That took 1 step for the vacancy and 2 steps for the saddle.", "The easiest path, which crosses the crystal in the ab plane, takes 1.93 eV, by a calculation that rests partly on structures which only the potential relaxed.", "The potential's own barrier is rough, as any over 3 eV is, since a potential learns few cells that are so squeezed.", "In the supercell the potential has 1.89 eV for the saddle that limits its own easiest path, and on the same structures, with no atom moved, a second potential, PET-OMat, has 2.01 eV.", "The remaining notes are on the crystal's structure and ground state.", "Another structure of this formula, a measured one (COD 1532798) in space group P6_3mc, lies 27 meV per atom below the crystal."]}, "run_times": {"this_property": ["The learned potential PET-MAD, relaxations and nudged elastic bands for a vacancy's hops (71 atoms, at least 3 paths, minima and saddles relaxed again with 215 atoms): 11 min on 16 vCPUs (AMD EPYC).", "The learned potential PET-MAD, finite-difference Hessian to precondition DFT's steps, 2 runs (71 atoms): 53 to 60 s each on 4 vCPUs (AMD EPYC).", "r²SCAN single point, 6 runs (71 atoms, 100 k-points): 49 s to 2.9 min each on 16 vCPUs (AMD EPYC), summing to 10 min.", "Together these used 5.8 vCPU-hours."]}}